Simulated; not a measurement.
{"subject": "A step of wet etching: the Si–N bond of Si(NHSiH₃)₂F–NHSiH₃, attacked in water by water, helped by HF, with 3 further water molecules", "context": "The cluster is a free molecule that stands for one site of silicon nitride, with no lattice to hold it. The etchant is met in dilute HF. Clusters and etchants are crossed systematically, so this needn't be a workable etch, and one step's rate isn't a film's etch rate.", "cluster_smiles": "F[Si:1](N[SiH3])(N[SiH3])[NH:2][SiH3]", "etchant_smiles": "[OH2:3].F", "numbered_atoms": "1 is the centre, 2 leaves it, and 3 or an atom like it attacks. Protons on N, O, S and halogens are free to move, so the names are of the starting forms.", "total_charge": 0, "method": {"search": "A learned potential (OrbMol-v2), with a correction for the solvent that we fitted to DFT, searched at random for the complexes, intermediates and saddles, with protons passing directly or by way of the other molecules. It kept only paths on which the named etchant breaks the named bond, though a water may bind the centre too, and which leave the cluster's other bonds whole. So an attack by another of the molecules, on another bond or on a capping group may be faster. Most of that search ran on a quicker network that we taught to copy the potential, which then refined the lowest. All structures are closed shells, so no path by way of radicals, or of the solid's own electrons and holes, was searched.", "structures_and_vibrations": "B3LYP-D4 in PySCF, in a C-PCM continuum of water with SMD's radii (but at least 2 Å for metals), then converged the lowest candidates, followed each saddle downhill to both its ends by relaxations in short steps, and gave the vibrations, by differences of its forces. Its basis is def2-SVP on H to F, and def2-TZVP on heavier atoms without the main groups' f functions, with diffuse functions on N, chalcogens and halogens. Every structure, vibration and energy here is from DFT or beyond. ", "energies": "Final energies are single points by PySCF, in the def2-TZVPD basis with density fitting, in SMD's continuum of water at 25 °C, with SMD18's radii for Br and I and at least 2 Å for each metal. Elements past Kr have def2's scalar-relativistic core potentials, and there is no other relativity, no spin–orbit coupling and no counterpoise correction. The second continuum is C-PCM, with 1.2 times the van der Waals radii (1.32 Å for H, and at least 2.4 Å for metals) and no surface tensions. The values in a vacuum are on the same structures. There most ions with two or more negative charges don't bind their last electrons, which only the basis holds in. CCSD(T) is a composite estimate of its basis limit in a vacuum, with ωB97M-V's solvation energy added: Hartree–Fock in quadruple zeta, MP2's correlation extrapolated from triple and quadruple zeta (both by PySCF), and Psi4's DLPNO-CCSD(T) less its local MP2 in triple zeta, with its normal cut-offs, but for a tight one on pairs and looser ones on triples. The bases are jun-cc-pV(n+d)Z for H, B to F and Al to Cl, cc-pwCVnZ for the d block, and aug-cc-pwCVnZ less its highest diffuse shell for the heavier p block, with core potentials from Cu on. The d block's outer cores and the heavier p block's d shells are correlated, and other cores are frozen. On 14 small reactions of ours, the local approximation was 0.014 eV (0.6% of their mean size) from canonical CCSD(T) on average, and at most 0.04 eV (3%), and bound every complex a little too weakly.", "charges_and_bond_orders": "Charges, Wiberg's bond orders (both in intrinsic atomic orbitals) and frontier levels are ωB97M-V's in SMD. Atoms are numbered by their lines in that point's own structure, and angles are in degrees.", "free_energies": "A free energy adds to each method's energy the zero-point and thermal terms of a rigid rotor and harmonic oscillator, with Grimme's free-rotor entropy for soft modes, at 1 mol/L. Each state is the lowest arrangement that was found for it, with no symmetry number or entropy of conformers, so values are for one bond. Changes of conformer and of hydrogen bonds, the moves of protons away from an intermediate's centre or within the reactants' and products' complexes, and a metal's uptake of water are all taken to be fast.", "barriers_and_rates": "The barrier is the largest rise in free energy along the path, from the separate reactants, their complex, or any intermediate that is reached before that rise's top. B3LYP-D4, with estimated thermal terms, judges which minima off the path are so reached. But where such a minimum seemed deep enough to raise the barrier, and its way in lay within about 30 kJ/mol of that top, ωB97M-V at 25 °C settles it for all methods. Every method's barrier is along the path that is lowest by ωB97M-V, which needn't be its own lowest. Rates are Eyring's, with no tunnelling or recrossing. The continuum is that of pure water at 25 °C at every temperature, which is a rough stand-in for a hot or concentrated bath, and its own entropy is counted in the energy. Bringing molecules together costs a gas's entropy here, so a barrier from the separate reactants probably grows too fast with temperature, by roughly 15 kJ/mol in 100 K, and these rates give no reliable activation energy. One sort of minimum off the path doesn't count towards the barrier: one with another of the molecules on its centre, if breaking the named bond from there was found to be clearly easier than returning to the path."}, "known_errors": "These calculations missed their check against measurements, in every method. On 31 measured rates of molecules in water, ωB97M-V's barriers are 13 kJ/mol (17%) off on average, which is over a hundredfold in rate. It orders 49 of 53 clearly different pairs of molecules' rates rightly, but its differences are about as far off as the measured ones are large. Against 19 etch rates of Si, Ge and their compounds, each taken as one site's barrier, it's 27 kJ/mol (30%) off, and orders only 16 of 21 clear pairs rightly, so it doesn't predict selectivities. Its 22 activation energies are 30 kJ/mol (51%) too low on average. No molecule tested an oxidation, fluoride's attack on Si, or any bond of Si or Ge but Si–O, and nothing tested HfO₂, ZrO₂, a low-k film or any III–V compound but AlN. For Si–N bonds, ωB97M-V's barriers are 38 kJ/mol (40%) too low on average against six etch rates of silicon nitride, and they wrongly make it faster than silica in dilute HF. Water's own path also runs in such a bath, so a barrier above water's doesn't mean that this etchant slows the step. In our own tests, three new searches in place of the one, with an earlier and less thorough way of following them up, moved 102 barriers by 4 kJ/mol (6%) on average, 13 of them by over 10, and by at most 26. Converging and vibrating the structures again in a triple-zeta basis on every atom moved 21 smaller cases' barriers by 1.2 kJ/mol (1.4%) on average, and by at most 4. The forces leave out the grid's response. Adding it, on a finer grid, moved 34 structures' free energies by 0.3 kJ/mol on average (0.4% of a typical barrier), and by at most 3.", "separate_reactants": {"about": "The zero of every level is the cluster alone at 1 mol/L, and the etchant together with its waters at 1 mol/L, each in the continuum.", "cluster": {"centre": "Si2", "centre's_charge": 1.86, "centre's_neighbours": [{"atoms": "Si2–N7", "group": "NH(Si), which leaves", "length_ang": 1.703, "bond_order": 0.79, "charge": -1.2, "hydrogen_bonds_accepted": 0}, {"atoms": "Si2–F1", "group": "F", "length_ang": 1.627, "bond_order": 0.61, "charge": -0.59, "hydrogen_bonds_accepted": 0, "angle_from_the_leaving_atom": 109}, {"atoms": "Si2–N3", "group": "NH(Si)", "length_ang": 1.703, "bond_order": 0.79, "charge": -1.2, "hydrogen_bonds_accepted": 0, "angle_from_the_leaving_atom": 111}, {"atoms": "Si2–N5", "group": "NH(Si)", "length_ang": 1.704, "bond_order": 0.79, "charge": -1.2, "hydrogen_bonds_accepted": 0, "angle_from_the_leaving_atom": 110}], "highest_filled_eV": -10.02, "lowest_empty_eV": 0.86}, "etchant_with_its_waters": {"molecules": "HF + 4 H₂O", "highest_filled_eV": -11.544, "imaginary_modes_counted_as_real_per_cm": ["13i"]}}, "mechanism": "associative: the centre takes a new group, and the bond breaks afterwards", "lowest_path_found": [{"point": "the reactants' complex", "molecules": "Si₄H₁₂N₃F + F⁻ + H₃O⁺ + 3 H₂O", "free_energy_at_25_C_kJ_per_mol": {"ωB97M-V": 30.2, "PBE0-D3(BJ)": 27.0, "r²SCAN-D4": 20.7, "LC-ωPBE-D3(BJ)": 30.1, "ωB97M-V in C-PCM": 43.7}, "energy_without_thermal_terms_by_ωB97M-V_kJ_per_mol": -28.9, "centre": "Si2", "centre's_charge": 1.83, "centre's_neighbours": [{"atoms": "Si2–N7", "group": "NH(Si), which leaves", "length_ang": 1.704, "bond_order": 0.79, "charge": -1.2, "hydrogen_bonds_accepted": 0}, {"atoms": "Si2–F1", "group": "F", "length_ang": 1.631, "bond_order": 0.6, "charge": -0.59, "hydrogen_bonds_accepted": 0, "angle_from_the_leaving_atom": 104}, {"atoms": "Si2–N3", "group": "NH(Si)", "length_ang": 1.701, "bond_order": 0.81, "charge": -1.18, "hydrogen_bonds_accepted": 0, "angle_from_the_leaving_atom": 113}, {"atoms": "Si2–N5", "group": "NH(Si)", "length_ang": 1.713, "bond_order": 0.78, "charge": -1.19, "hydrogen_bonds_accepted": 1, "angle_from_the_leaving_atom": 111}]}, {"point": "saddle 1", "what": "Between the two ends of its descents, Si2–O12 forms.", "unstable_mode_per_cm": "59i", "that_mode_mostly_changes": ["Si2–O12"], "free_energy_at_25_C_kJ_per_mol": {"ωB97M-V": 50.5, "PBE0-D3(BJ)": 56.9, "r²SCAN-D4": 48.6, "LC-ωPBE-D3(BJ)": 58.2, "ωB97M-V in C-PCM": 58.3}, "energy_without_thermal_terms_by_ωB97M-V_kJ_per_mol": -11.7, "centre": "Si2", "centre's_charge": 1.83, "centre's_neighbours": [{"atoms": "Si2–N7", "group": "NH(Si), which leaves", "length_ang": 1.709, "bond_order": 0.78, "charge": -1.19, "hydrogen_bonds_accepted": 0}, {"atoms": "Si2–F1", "group": "F", "length_ang": 1.65, "bond_order": 0.56, "charge": -0.59, "hydrogen_bonds_accepted": 0, "angle_from_the_leaving_atom": 100}, {"atoms": "Si2–N3", "group": "NH(Si)", "length_ang": 1.709, "bond_order": 0.79, "charge": -1.19, "hydrogen_bonds_accepted": 0, "angle_from_the_leaving_atom": 118}, {"atoms": "Si2–N5", "group": "NH(Si)", "length_ang": 1.731, "bond_order": 0.74, "charge": -1.18, "hydrogen_bonds_accepted": 1, "angle_from_the_leaving_atom": 117}, {"atoms": "Si2–O12", "group": "OH₂", "length_ang": 2.668, "bond_order": 0.1, "charge": -0.79, "hydrogen_bonds_accepted": 0, "angle_from_the_leaving_atom": 82}]}, {"point": "intermediate 1", "what": "an adduct", "molecules": "Si₄H₁₄N₃OF + HF + 3 H₂O", "free_energy_at_25_C_kJ_per_mol": {"ωB97M-V": 45.0, "PBE0-D3(BJ)": 47.5, "r²SCAN-D4": 35.9, "LC-ωPBE-D3(BJ)": 46.3, "ωB97M-V in C-PCM": 55.0}, "energy_without_thermal_terms_by_ωB97M-V_kJ_per_mol": -29.0, "centre": "Si2", "centre's_charge": 1.77, "centre's_neighbours": [{"atoms": "Si2–N7", "group": "NH(Si), which leaves", "length_ang": 1.797, "bond_order": 0.64, "charge": -1.09, "hydrogen_bonds_accepted": 1}, {"atoms": "Si2–F1", "group": "F", "length_ang": 1.728, "bond_order": 0.45, "charge": -0.61, "hydrogen_bonds_accepted": 0, "angle_from_the_leaving_atom": 90}, {"atoms": "Si2–N3", "group": "NH(Si)", "length_ang": 1.741, "bond_order": 0.75, "charge": -1.16, "hydrogen_bonds_accepted": 1, "angle_from_the_leaving_atom": 117}, {"atoms": "Si2–N5", "group": "NH(Si)", "length_ang": 1.721, "bond_order": 0.79, "charge": -1.17, "hydrogen_bonds_accepted": 0, "angle_from_the_leaving_atom": 118}, {"atoms": "Si2–O9", "group": "OH₂", "length_ang": 1.911, "bond_order": 0.41, "charge": -0.72, "hydrogen_bonds_accepted": 0, "angle_from_the_leaving_atom": 90}]}, {"point": "saddle 2", "what": "Between the two ends of its descents, H28 moves from O9 to F10 and H33 moves from O11 to N3.", "unstable_mode_per_cm": "560i", "that_mode_mostly_changes": ["N3–H33", "O11–H33"], "free_energy_at_25_C_kJ_per_mol": {"ωB97M-V": 58.5, "PBE0-D3(BJ)": 55.9, "r²SCAN-D4": 43.9, "LC-ωPBE-D3(BJ)": 56.3, "ωB97M-V in C-PCM": 68.9}, "energy_without_thermal_terms_by_ωB97M-V_kJ_per_mol": -5.0, "centre": "Si2", "centre's_charge": 1.78, "centre's_neighbours": [{"atoms": "Si2–N7", "group": "NH(Si), which leaves", "length_ang": 1.734, "bond_order": 0.76, "charge": -1.18, "hydrogen_bonds_accepted": 0}, {"atoms": "Si2–F1", "group": "F", "length_ang": 1.752, "bond_order": 0.44, "charge": -0.63, "hydrogen_bonds_accepted": 0, "angle_from_the_leaving_atom": 90}, {"atoms": "Si2–N3", "group": "NH(Si)", "length_ang": 1.805, "bond_order": 0.61, "charge": -1.09, "hydrogen_bonds_accepted": 1, "angle_from_the_leaving_atom": 117}, {"atoms": "Si2–N5", "group": "NH(Si)", "length_ang": 1.736, "bond_order": 0.76, "charge": -1.17, "hydrogen_bonds_accepted": 0, "angle_from_the_leaving_atom": 123}, {"atoms": "Si2–O9", "group": "OH", "length_ang": 1.833, "bond_order": 0.47, "charge": -0.8, "hydrogen_bonds_accepted": 1, "angle_from_the_leaving_atom": 91}], "other_changing_bonds": [{"atoms": "N3–H33", "length_ang": 1.401, "bond_order": 0.33}, {"atoms": "O9–H28", "length_ang": 1.27, "bond_order": 0.36}, {"atoms": "F10–H28", "length_ang": 1.086, "bond_order": 0.46}, {"atoms": "O11–H33", "length_ang": 1.14, "bond_order": 0.5}]}, {"point": "intermediate 2", "what": "an adduct", "molecules": "Si₄H₁₄N₃OF + HF + 3 H₂O", "free_energy_at_25_C_kJ_per_mol": {"ωB97M-V": 18.8, "PBE0-D3(BJ)": 23.4, "r²SCAN-D4": 12.8, "LC-ωPBE-D3(BJ)": 21.3, "ωB97M-V in C-PCM": 27.1}, "energy_without_thermal_terms_by_ωB97M-V_kJ_per_mol": -58.9, "note": "It's the same molecule as intermediate 3, but for its conformer and any protons away from the centre, with a like group named as the one that leaves. So no saddle need be crossed between them.", "centre": "Si2", "centre's_charge": 1.79, "centre's_neighbours": [{"atoms": "Si2–N7", "group": "NH(Si), which leaves", "length_ang": 1.73, "bond_order": 0.76, "charge": -1.18, "hydrogen_bonds_accepted": 0}, {"atoms": "Si2–F1", "group": "F", "length_ang": 1.744, "bond_order": 0.45, "charge": -0.6, "hydrogen_bonds_accepted": 1, "angle_from_the_leaving_atom": 90}, {"atoms": "Si2–N3", "group": "NH(Si)", "length_ang": 1.752, "bond_order": 0.72, "charge": -1.17, "hydrogen_bonds_accepted": 1, "angle_from_the_leaving_atom": 121}, {"atoms": "Si2–N5", "group": "NH₂(Si)", "length_ang": 2.021, "bond_order": 0.4, "charge": -0.93, "hydrogen_bonds_accepted": 0, "angle_from_the_leaving_atom": 91}, {"atoms": "Si2–O9", "group": "OH", "length_ang": 1.662, "bond_order": 0.72, "charge": -0.91, "hydrogen_bonds_accepted": 0, "angle_from_the_leaving_atom": 121}]}, {"point": "intermediate 3", "what": "an adduct", "molecules": "Si₄H₁₄N₃OF + HF + 3 H₂O", "free_energy_at_25_C_kJ_per_mol": {"ωB97M-V": 21.9, "PBE0-D3(BJ)": 25.1, "r²SCAN-D4": 15.0, "LC-ωPBE-D3(BJ)": 24.2, "ωB97M-V in C-PCM": 29.2}, "energy_without_thermal_terms_by_ωB97M-V_kJ_per_mol": -62.0, "note": "It's the same molecule as intermediate 2, but for its conformer and any protons away from the centre, with a like group named as the one that leaves. So no saddle need be crossed between them.", "centre": "Si2", "centre's_charge": 1.79, "centre's_neighbours": [{"atoms": "Si2–N7", "group": "NH₂(Si), which leaves", "length_ang": 2.0, "bond_order": 0.42, "charge": -0.94, "hydrogen_bonds_accepted": 0}, {"atoms": "Si2–F1", "group": "F", "length_ang": 1.726, "bond_order": 0.47, "charge": -0.62, "hydrogen_bonds_accepted": 0, "angle_from_the_leaving_atom": 177}, {"atoms": "Si2–N3", "group": "NH(Si)", "length_ang": 1.753, "bond_order": 0.72, "charge": -1.16, "hydrogen_bonds_accepted": 1, "angle_from_the_leaving_atom": 91}, {"atoms": "Si2–N5", "group": "NH(Si)", "length_ang": 1.729, "bond_order": 0.77, "charge": -1.18, "hydrogen_bonds_accepted": 0, "angle_from_the_leaving_atom": 91}, {"atoms": "Si2–O13", "group": "OH", "length_ang": 1.688, "bond_order": 0.67, "charge": -0.87, "hydrogen_bonds_accepted": 1, "angle_from_the_leaving_atom": 85}]}, {"point": "saddle 3", "what": "Between the two ends of its descents, Si2–N7 breaks.", "unstable_mode_per_cm": "113i", "that_mode_mostly_changes": ["Si2–N7"], "free_energy_at_25_C_kJ_per_mol": {"ωB97M-V": 29.6, "PBE0-D3(BJ)": 35.0, "r²SCAN-D4": 26.2, "LC-ωPBE-D3(BJ)": 35.6, "ωB97M-V in C-PCM": 34.7}, "energy_without_thermal_terms_by_ωB97M-V_kJ_per_mol": -36.6, "centre": "Si2", "centre's_charge": 1.84, "centre's_neighbours": [{"atoms": "Si2–N7", "group": "NH₂(Si), which leaves", "length_ang": 2.591, "bond_order": 0.16, "charge": -0.99, "hydrogen_bonds_accepted": 0}, {"atoms": "Si2–F1", "group": "F", "length_ang": 1.665, "bond_order": 0.54, "charge": -0.6, "hydrogen_bonds_accepted": 0, "angle_from_the_leaving_atom": 178}, {"atoms": "Si2–N3", "group": "NH(Si)", "length_ang": 1.727, "bond_order": 0.77, "charge": -1.16, "hydrogen_bonds_accepted": 1, "angle_from_the_leaving_atom": 81}, {"atoms": "Si2–N5", "group": "NH(Si)", "length_ang": 1.709, "bond_order": 0.8, "charge": -1.18, "hydrogen_bonds_accepted": 0, "angle_from_the_leaving_atom": 83}, {"atoms": "Si2–O13", "group": "OH", "length_ang": 1.644, "bond_order": 0.73, "charge": -0.88, "hydrogen_bonds_accepted": 1, "angle_from_the_leaving_atom": 81}]}, {"point": "the products' complex", "molecules": "Si₃H₉N₂OF + SiH₆N⁺ + F⁻ + 3 H₂O", "free_energy_at_25_C_kJ_per_mol": {"ωB97M-V": -10.5, "PBE0-D3(BJ)": -13.2, "r²SCAN-D4": -18.4, "LC-ωPBE-D3(BJ)": -11.4, "ωB97M-V in C-PCM": -5.8}, "energy_without_thermal_terms_by_ωB97M-V_kJ_per_mol": -77.7, "centre": "Si2", "centre's_charge": 1.9, "centre's_neighbours": [{"atoms": "Si2–N7", "group": "NH₃(Si), which leaves", "length_ang": 3.843, "bond_order": 0, "charge": -0.81, "hydrogen_bonds_accepted": 0}, {"atoms": "Si2–F1", "group": "F", "length_ang": 1.624, "bond_order": 0.61, "charge": -0.59, "hydrogen_bonds_accepted": 0}, {"atoms": "Si2–N3", "group": "NH(Si)", "length_ang": 1.703, "bond_order": 0.79, "charge": -1.21, "hydrogen_bonds_accepted": 0}, {"atoms": "Si2–N5", "group": "NH(Si)", "length_ang": 1.704, "bond_order": 0.79, "charge": -1.2, "hydrogen_bonds_accepted": 0}, {"atoms": "Si2–O9", "group": "OH", "length_ang": 1.627, "bond_order": 0.77, "charge": -0.92, "hydrogen_bonds_accepted": 1}]}], "barrier": {"at_25_C_kJ_per_mol": {"ωB97M-V": 58.5, "PBE0-D3(BJ)": 56.9, "r²SCAN-D4": 48.6, "LC-ωPBE-D3(BJ)": 58.2, "ωB97M-V in C-PCM": 68.9}, "range_over_the_methods_kJ_per_mol": 20.3, "that_range_as_percent_of_ωB97M-V's_barrier": 35, "by_ωB97M-V_it_runs": "from the separate reactants to saddle 2", "its_parts_by_ωB97M-V_kJ_per_mol": {"energy_in_a_vacuum": 8.4, "the_continuum": -13.4, "zero_point_energy": 2.0, "thermal_enthalpy": -4.0, "minus_T_times_entropy": 65.6}, "the_same_rise_by_the_structures'_B3LYP-D4_kJ_per_mol": 68.0}, "rates": [{"celsius": 25, "barrier_by_ωB97M-V_kJ_per_mol": 58.5, "log10_of_the_rate_per_second_with_1_mol_per_L_of_etchant": {"ωB97M-V": 2.5, "PBE0-D3(BJ)": 2.8, "r²SCAN-D4": 4.3, "LC-ωPBE-D3(BJ)": 2.6, "ωB97M-V in C-PCM": 0.7}, "log10_of_the_dilute_rate_constant_from_the_separate_reactants_by_ωB97M-V_L_per_mol_s": 2.5}, {"celsius": 80, "barrier_by_ωB97M-V_kJ_per_mol": 70.5, "log10_of_the_rate_per_second_with_1_mol_per_L_of_etchant": {"ωB97M-V": 2.4, "PBE0-D3(BJ)": 2.8, "r²SCAN-D4": 4.1, "LC-ωPBE-D3(BJ)": 2.7, "ωB97M-V in C-PCM": 0.9}}], "another_path": {"mechanism": "associative: the centre takes a new group, and the bond breaks afterwards", "points": ["the reactants' complex", "saddle 1", "intermediate 1", {"point": "saddle 4", "what": "Between the two ends of its descents, H28 moves from F10 to O11 and H30 moves from O11 to N7.", "unstable_mode_per_cm": "465i", "that_mode_mostly_changes": ["N7–H30", "O11–H30"], "free_energy_at_25_C_kJ_per_mol": {"ωB97M-V": 62.1, "PBE0-D3(BJ)": 60.8, "r²SCAN-D4": 46.4, "LC-ωPBE-D3(BJ)": 61.6, "ωB97M-V in C-PCM": 73.3}, "energy_without_thermal_terms_by_ωB97M-V_kJ_per_mol": -12.4, "centre": "Si2", "centre's_charge": 1.78, "centre's_neighbours": [{"atoms": "Si2–N7", "group": "NH(Si), which leaves", "length_ang": 1.802, "bond_order": 0.63, "charge": -1.1, "hydrogen_bonds_accepted": 1}, {"atoms": "Si2–F1", "group": "F", "length_ang": 1.727, "bond_order": 0.45, "charge": -0.61, "hydrogen_bonds_accepted": 0, "angle_from_the_leaving_atom": 90}, {"atoms": "Si2–N3", "group": "NH(Si)", "length_ang": 1.723, "bond_order": 0.78, "charge": -1.18, "hydrogen_bonds_accepted": 0, "angle_from_the_leaving_atom": 118}, {"atoms": "Si2–N5", "group": "NH(Si)", "length_ang": 1.725, "bond_order": 0.78, "charge": -1.18, "hydrogen_bonds_accepted": 0, "angle_from_the_leaving_atom": 116}, {"atoms": "Si2–O12", "group": "OH₂", "length_ang": 1.922, "bond_order": 0.4, "charge": -0.72, "hydrogen_bonds_accepted": 0, "angle_from_the_leaving_atom": 89}], "other_changing_bonds": [{"atoms": "N7–H30", "length_ang": 1.434, "bond_order": 0.31}, {"atoms": "F10–H28", "length_ang": 1.364, "bond_order": 0.24}, {"atoms": "O11–H28", "length_ang": 1.061, "bond_order": 0.59}, {"atoms": "O11–H30", "length_ang": 1.125, "bond_order": 0.52}]}, {"point": "intermediate 4", "what": "an adduct", "molecules": "Si₄H₁₅N₃OF⁺ + F⁻ + 3 H₂O", "free_energy_at_25_C_kJ_per_mol": {"ωB97M-V": 29.6, "PBE0-D3(BJ)": 33.9, "r²SCAN-D4": 24.5, "LC-ωPBE-D3(BJ)": 29.6, "ωB97M-V in C-PCM": 36.3}, "energy_without_thermal_terms_by_ωB97M-V_kJ_per_mol": -41.0, "centre": "Si2", "centre's_charge": 1.79, "centre's_neighbours": [{"atoms": "Si2–N7", "group": "NH₂(Si), which leaves", "length_ang": 1.874, "bond_order": 0.52, "charge": -0.96, "hydrogen_bonds_accepted": 0}, {"atoms": "Si2–F1", "group": "F", "length_ang": 1.748, "bond_order": 0.43, "charge": -0.61, "hydrogen_bonds_accepted": 0, "angle_from_the_leaving_atom": 87}, {"atoms": "Si2–N3", "group": "NH(Si)", "length_ang": 1.722, "bond_order": 0.79, "charge": -1.17, "hydrogen_bonds_accepted": 0, "angle_from_the_leaving_atom": 114}, {"atoms": "Si2–N5", "group": "NH(Si)", "length_ang": 1.72, "bond_order": 0.8, "charge": -1.17, "hydrogen_bonds_accepted": 0, "angle_from_the_leaving_atom": 115}, {"atoms": "Si2–O12", "group": "OH₂", "length_ang": 1.808, "bond_order": 0.5, "charge": -0.78, "hydrogen_bonds_accepted": 0, "angle_from_the_leaving_atom": 90}]}, {"point": "saddle 5", "what": "Between the two ends of its descents, H30 moves from O11 to O12 and H31 moves from O12 to F10.", "unstable_mode_per_cm": "703i", "that_mode_mostly_changes": ["O11–H30", "O12–H30"], "free_energy_at_25_C_kJ_per_mol": {"ωB97M-V": 46.7, "PBE0-D3(BJ)": 46.4, "r²SCAN-D4": 34.5, "LC-ωPBE-D3(BJ)": 43.5, "ωB97M-V in C-PCM": 55.4}, "energy_without_thermal_terms_by_ωB97M-V_kJ_per_mol": -22.2, "centre": "Si2", "centre's_charge": 1.79, "centre's_neighbours": [{"atoms": "Si2–N7", "group": "NH₂(Si), which leaves", "length_ang": 1.878, "bond_order": 0.52, "charge": -0.96, "hydrogen_bonds_accepted": 0}, {"atoms": "Si2–F1", "group": "F", "length_ang": 1.759, "bond_order": 0.42, "charge": -0.61, "hydrogen_bonds_accepted": 0, "angle_from_the_leaving_atom": 87}, {"atoms": "Si2–N3", "group": "NH(Si)", "length_ang": 1.723, "bond_order": 0.79, "charge": -1.17, "hydrogen_bonds_accepted": 0, "angle_from_the_leaving_atom": 115}, {"atoms": "Si2–N5", "group": "NH(Si)", "length_ang": 1.725, "bond_order": 0.79, "charge": -1.17, "hydrogen_bonds_accepted": 0, "angle_from_the_leaving_atom": 114}, {"atoms": "Si2–O11", "group": "OH", "length_ang": 1.79, "bond_order": 0.53, "charge": -0.81, "hydrogen_bonds_accepted": 1, "angle_from_the_leaving_atom": 91}], "other_changing_bonds": [{"atoms": "F10–H31", "length_ang": 1.291, "bond_order": 0.29}, {"atoms": "O11–H30", "length_ang": 1.239, "bond_order": 0.39}, {"atoms": "O12–H30", "length_ang": 1.178, "bond_order": 0.45}, {"atoms": "O12–H31", "length_ang": 1.093, "bond_order": 0.55}]}, "intermediate 3", "saddle 3", "the products' complex"], "barrier_at_25_C_kJ_per_mol": {"ωB97M-V": 62.1, "PBE0-D3(BJ)": 60.8, "r²SCAN-D4": 48.6, "LC-ωPBE-D3(BJ)": 61.6, "ωB97M-V in C-PCM": 73.3}}, "other_minima": [{"point": "intermediate 5", "what": "an adduct", "molecules": "Si₄H₁₃N₃F₂ + 4 H₂O", "free_energy_at_25_C_kJ_per_mol": {"ωB97M-V": -6.2, "PBE0-D3(BJ)": 3.5, "r²SCAN-D4": -6.3, "LC-ωPBE-D3(BJ)": 1.1, "ωB97M-V in C-PCM": 2.4}, "energy_without_thermal_terms_by_ωB97M-V_kJ_per_mol": -88.4, "note": "It's the same molecule as intermediate 6, but for its conformer and any protons away from the centre, with a like group named as the one that leaves. So no saddle need be crossed between them.", "centre": "Si2", "centre's_charge": 1.84, "centre's_neighbours": [{"atoms": "Si2–N7", "group": "NH(Si), which leaves", "length_ang": 1.737, "bond_order": 0.76, "charge": -1.16, "hydrogen_bonds_accepted": 1}, {"atoms": "Si2–F1", "group": "F", "length_ang": 1.71, "bond_order": 0.49, "charge": -0.65, "hydrogen_bonds_accepted": 0, "angle_from_the_leaving_atom": 92}, {"atoms": "Si2–N3", "group": "NH(Si)", "length_ang": 1.724, "bond_order": 0.78, "charge": -1.17, "hydrogen_bonds_accepted": 0, "angle_from_the_leaving_atom": 129}, {"atoms": "Si2–N5", "group": "NH₂(Si)", "length_ang": 1.87, "bond_order": 0.51, "charge": -0.94, "hydrogen_bonds_accepted": 0, "angle_from_the_leaving_atom": 117}, {"atoms": "Si2–F10", "group": "F", "length_ang": 1.735, "bond_order": 0.44, "charge": -0.63, "hydrogen_bonds_accepted": 0, "angle_from_the_leaving_atom": 90}]}, {"point": "intermediate 6", "what": "an adduct", "molecules": "Si₄H₁₃N₃F₂ + 4 H₂O", "free_energy_at_25_C_kJ_per_mol": {"ωB97M-V": -8.1, "PBE0-D3(BJ)": 1.2, "r²SCAN-D4": -8.0, "LC-ωPBE-D3(BJ)": -1.6, "ωB97M-V in C-PCM": 2.2}, "energy_without_thermal_terms_by_ωB97M-V_kJ_per_mol": -87.8, "note": "It's the same molecule as intermediate 5, but for its conformer and any protons away from the centre, with a like group named as the one that leaves. So no saddle need be crossed between them.", "centre": "Si2", "centre's_charge": 1.83, "centre's_neighbours": [{"atoms": "Si2–N7", "group": "NH₂(Si), which leaves", "length_ang": 1.865, "bond_order": 0.52, "charge": -0.95, "hydrogen_bonds_accepted": 0}, {"atoms": "Si2–F1", "group": "F", "length_ang": 1.762, "bond_order": 0.42, "charge": -0.61, "hydrogen_bonds_accepted": 1, "angle_from_the_leaving_atom": 87}, {"atoms": "Si2–N3", "group": "NH(Si)", "length_ang": 1.722, "bond_order": 0.78, "charge": -1.17, "hydrogen_bonds_accepted": 0, "angle_from_the_leaving_atom": 115}, {"atoms": "Si2–N5", "group": "NH(Si)", "length_ang": 1.735, "bond_order": 0.77, "charge": -1.16, "hydrogen_bonds_accepted": 1, "angle_from_the_leaving_atom": 116}, {"atoms": "Si2–F10", "group": "F", "length_ang": 1.703, "bond_order": 0.5, "charge": -0.65, "hydrogen_bonds_accepted": 0, "angle_from_the_leaving_atom": 88}]}], "ways_into_side_wells": [{"from": "the reactants' complex", "to": "an adduct", "point": "saddle 6", "what": "Between the two ends of its descents, Si2–F10 forms and H28 moves from F10 to O13.", "unstable_mode_per_cm": "122i", "that_mode_mostly_changes": ["Si2–F10", "F10–H28", "O13–H28"], "free_energy_at_25_C_kJ_per_mol": {"ωB97M-V": 46.4, "PBE0-D3(BJ)": 52.8, "r²SCAN-D4": 41.2, "LC-ωPBE-D3(BJ)": 52.3, "ωB97M-V in C-PCM": 57.7}, "energy_without_thermal_terms_by_ωB97M-V_kJ_per_mol": -12.9, "centre": "Si2", "centre's_charge": 1.84, "centre's_neighbours": [{"atoms": "Si2–N7", "group": "NH(Si), which leaves", "length_ang": 1.733, "bond_order": 0.74, "charge": -1.18, "hydrogen_bonds_accepted": 1}, {"atoms": "Si2–F1", "group": "F", "length_ang": 1.648, "bond_order": 0.57, "charge": -0.6, "hydrogen_bonds_accepted": 0, "angle_from_the_leaving_atom": 99}, {"atoms": "Si2–N3", "group": "NH(Si)", "length_ang": 1.708, "bond_order": 0.78, "charge": -1.19, "hydrogen_bonds_accepted": 0, "angle_from_the_leaving_atom": 118}, {"atoms": "Si2–N5", "group": "NH(Si)", "length_ang": 1.71, "bond_order": 0.79, "charge": -1.19, "hydrogen_bonds_accepted": 0, "angle_from_the_leaving_atom": 116}, {"atoms": "Si2–F10", "group": "F", "length_ang": 2.537, "bond_order": 0.09, "charge": -0.59, "hydrogen_bonds_accepted": 1, "angle_from_the_leaving_atom": 77}], "other_changing_bonds": [{"atoms": "F10–H28", "length_ang": 1.167, "bond_order": 0.38}, {"atoms": "O13–H28", "length_ang": 1.18, "bond_order": 0.45}]}], "net_reaction": {"about": "That bond's reaction with the neutral reagent, between separate molecules in the continuum with no explicit water, each at 1 mol/L but for water, which is pure. Against eight measured equilibria, ωB97M-V's net reactions are 28 kJ/mol (109%) too favourable for the four in which HF replaces a borate's OH, and 6 (47%) off on average for the rest.", "smiles": "F[Si](N[SiH3])(N[SiH3])N[SiH3] + O >> N[SiH3] + O[Si](F)(N[SiH3])N[SiH3]", "free_energy_at_25_C_kJ_per_mol": {"ωB97M-V": -34.7, "PBE0-D3(BJ)": -30.3, "r²SCAN-D4": -37.9, "LC-ωPBE-D3(BJ)": -27.7, "CCSD(T)": -34.3, "ωB97M-V in C-PCM": -39.2}, "energy_without_thermal_terms_by_ωB97M-V_kJ_per_mol": -17.3}, "other_saddles_or_held_points": {"about": "These are the structures' own B3LYP-D4 energies, with no thermal terms, above the reactants' complex. None is on the paths above.", "list": [{"between": ["intermediate 5", "an adduct"], "is_a_saddle": true, "energy_kJ_per_mol": -6.5, "changing_bonds_ang": ["N–H 1.38", "O–H 1.16"]}, {"between": ["intermediate 6", "an adduct"], "is_a_saddle": true, "energy_kJ_per_mol": -4.9, "changing_bonds_ang": ["N–H 1.40", "O–H 1.14"]}, {"between": ["the products' complex", "an adduct"], "is_a_saddle": true, "energy_kJ_per_mol": -1.3, "changing_bonds_ang": ["Si–N 2.57"]}, {"between": ["intermediate 3", "an adduct"], "is_a_saddle": true, "energy_kJ_per_mol": -1.2, "changing_bonds_ang": ["N–H 1.30", "F–H 1.46", "O–H 1.03", "O–H 1.22"]}, {"between": ["intermediate 3", "intermediate 1"], "is_a_saddle": true, "energy_kJ_per_mol": 25.0, "changing_bonds_ang": ["N–H 1.38", "F–H 1.34", "F–H 1.47", "O–H 1.07", "O–H 1.16", "O–H 1.03"]}, {"between": ["intermediate 2", "an adduct"], "is_a_saddle": true, "energy_kJ_per_mol": 29.7, "changing_bonds_ang": ["N–H 1.38", "O–H 1.16"]}, {"between": ["the reactants' complex", "an adduct"], "is_a_saddle": true, "energy_kJ_per_mol": 34.4, "changing_bonds_ang": ["Si–O 1.95", "O–H 1.06", "F–H 1.35", "F–H 1.39", "O–H 1.25", "O–H 1.05", "O–H 1.17"]}]}, "starts_in_the_search": 9410, "doubts": ["Some of these results are doubtful; see the notes after them."], "series": ["SiF–NHSiH₃, with F or NHSiH₃ on the centre, in which what changes is the number of NHSiH₃ groups on the centre", "Si(NHSiH₃)₂F–NHSiH₃ with each etchant"], "structures_ang": {"the separate cluster": ["F 2.335 0.497 1.567", "Si 1.005 0.212 0.675", "N 0.763 -1.472 0.594", "Si -0.725 -2.318 0.884", "N 1.253 0.856 -0.883", "Si 0.947 0.055 -2.392", "N -0.323 0.971 1.425", "Si -1.495 1.994 0.653", "H 1.566 -2.056 0.354", "H -1.124 -2.294 2.315", "H -0.524 -3.727 0.468", "H -1.836 -1.725 0.099", "H 1.613 1.810 -0.951", "H 1.922 -1.033 -2.667", "H 1.054 1.072 -3.465", "H -0.410 -0.544 -2.410", "H -0.460 0.817 2.426", "H -0.924 3.302 0.241", "H -2.584 2.236 1.629", "H -2.053 1.347 -0.560"], "the reactants' complex": ["F 0.361 -2.465 -0.988", "Si -0.294 -1.365 0.022", "N 0.940 -0.387 0.666", "Si 2.321 -0.840 1.611", "N -1.401 -0.395 -0.856", "Si -3.085 -0.782 -1.083", "N -1.095 -2.298 1.202", "Si -1.643 -1.787 2.766", "O 2.863 2.058 -0.428", "F 0.123 1.169 -2.785", "O 2.584 0.147 -2.381", "O -1.325 2.151 0.627", "O 0.466 2.860 -1.182", "H 3.594 2.664 -0.623", "H 2.024 -2.157 2.226", "H 2.569 0.166 2.673", "H 3.561 -0.969 0.802", "H -0.974 0.141 -1.629", "H -3.636 0.192 -2.055", "H -3.810 -0.664 0.205", "H -3.301 -2.157 -1.603", "H 1.382 2.657 -0.817", "H -0.682 -2.123 3.849", "H -2.936 -2.443 3.080", "H -1.814 -0.316 2.735", "H 2.913 1.346 -1.116", "H -1.490 1.266 0.229", "H -0.198 2.679 -0.449", "H 1.655 0.415 -2.579", "H 2.512 -0.733 -1.980", "H -2.169 2.625 0.556", "H 0.959 0.573 0.318", "H 0.280 2.052 -1.987", "H -1.254 -3.281 0.972"], "saddle 1": ["F -1.189 -1.491 -1.781", "Si -0.136 -0.435 -1.077", "N 0.344 0.535 -2.400", "Si -0.503 0.806 -3.883", "N 1.051 -1.553 -0.497", "Si 1.298 -3.153 -1.147", "N -1.175 0.269 0.082", "Si -2.710 -0.311 0.628", "O 1.184 0.604 2.800", "F 0.364 3.716 0.479", "O 0.453 -1.955 2.310", "O 1.630 1.183 0.097", "O -0.523 2.650 2.474", "H 1.242 1.007 -2.305", "H 0.005 2.061 -4.491", "H -1.959 0.932 -3.623", "H -0.323 -0.290 -4.873", "H 1.916 -1.104 -0.192", "H 1.432 -3.168 -2.627", "H 2.546 -3.684 -0.549", "H 0.162 -4.032 -0.781", "H -0.838 1.107 0.550", "H -2.636 -1.735 1.047", "H -3.117 0.515 1.790", "H -3.767 -0.217 -0.413", "H 0.880 -0.339 2.729", "H 1.857 0.622 3.496", "H -0.011 3.307 1.327", "H -0.478 -2.183 2.452", "H 0.555 -1.878 1.331", "H 1.599 0.988 1.060", "H 1.301 2.099 0.037", "H 0.084 1.894 2.700", "H -0.539 3.231 3.251"], "intermediate 1": ["F -1.988 -0.189 -0.415", "Si -0.287 0.108 -0.494", "N -0.499 1.730 0.100", "Si -2.026 2.568 0.132", "N -0.257 -0.343 -2.155", "Si -1.580 -0.953 -3.085", "N -0.010 -1.169 0.739", "Si -1.334 -1.705 1.789", "O 1.597 0.412 -0.582", "F 0.857 -3.176 -0.424", "O 2.777 1.194 1.614", "O 0.389 1.493 2.886", "O 2.876 -1.702 -1.510", "H 0.301 2.351 -0.029", "H -2.922 2.025 1.180", "H -1.722 3.984 0.463", "H -2.751 2.544 -1.164", "H 0.622 -0.256 -2.661", "H -2.159 -2.200 -2.521", "H -2.691 0.021 -3.247", "H -1.047 -1.263 -4.437", "H 0.827 -0.977 1.298", "H -2.238 -2.594 1.030", "H -2.091 -0.582 2.383", "H -0.698 -2.481 2.882", "H 2.072 0.744 0.248", "H 2.142 -0.356 -0.939", "H 0.449 -2.312 0.067", "H 1.996 1.372 2.198", "H 3.230 2.046 1.522", "H -0.046 1.602 2.010", "H 0.221 2.323 3.358", "H 3.724 -1.866 -1.070", "H 2.268 -2.394 -1.167"], "saddle 2": ["F 1.989 -0.486 0.792", "Si 0.290 -0.127 1.022", "N -0.083 -1.439 -0.160", "Si 1.024 -2.807 -0.325", "N 0.455 -0.523 2.704", "Si 1.926 -0.814 3.556", "N 0.528 1.470 0.389", "Si -0.621 2.713 0.075", "O -1.510 0.172 1.197", "F -3.389 -0.258 -0.156", "O -0.255 -0.470 -2.501", "O -2.746 0.281 -2.690", "O 1.388 1.560 -2.903", "H -1.044 -1.776 -0.056", "H 2.164 -2.442 -1.193", "H 1.509 -3.320 0.975", "H 0.249 -3.883 -0.993", "H -0.388 -0.537 3.275", "H 2.904 0.300 3.439", "H 1.572 -0.950 4.996", "H 2.629 -2.060 3.154", "H 1.491 1.700 0.151", "H -1.624 2.365 -0.964", "H -1.381 3.132 1.284", "H 0.136 3.897 -0.412", "H -1.801 0.611 2.010", "H -2.808 1.242 -2.807", "H -2.516 -0.062 0.460", "H 2.019 1.655 -2.172", "H 0.371 0.304 -2.637", "H -3.051 0.119 -1.764", "H -1.205 -0.134 -2.616", "H -0.159 -0.865 -1.436", "H 1.938 1.432 -3.692"], "intermediate 2": ["F -0.136 0.677 -1.056", "Si 0.582 0.217 0.466", "N 0.847 -1.407 -0.138", "Si 1.175 -1.781 -1.808", "N 1.361 -0.296 2.259", "Si 0.948 0.802 3.635", "N 1.784 1.445 0.270", "Si 1.843 2.639 -0.980", "O -0.805 0.511 1.333", "F -3.258 1.150 0.307", "O -3.432 -0.750 -1.118", "O -1.809 -2.579 0.038", "O -1.953 0.380 -3.087", "H 1.331 -2.048 0.492", "H 2.087 -0.803 -2.453", "H 1.823 -3.117 -1.831", "H -0.067 -1.850 -2.613", "H 2.378 -0.417 2.175", "H 0.892 2.190 3.144", "H -0.329 0.346 4.213", "H 2.035 0.665 4.632", "H 2.546 1.509 0.941", "H 2.057 2.079 -2.338", "H 2.997 3.524 -0.669", "H 0.622 3.483 -1.033", "H -0.903 -2.183 0.049", "H 1.009 -1.234 2.491", "H -1.607 0.816 0.863", "H -2.954 -0.448 -1.935", "H -3.367 0.305 -0.319", "H -2.044 -2.688 0.973", "H -2.849 -1.448 -0.710", "H -1.576 -0.222 -3.746", "H -1.228 0.536 -2.447"], "intermediate 3": ["F 0.384 1.284 2.162", "Si 0.458 0.065 0.942", "N 0.661 1.292 -0.294", "Si 1.337 2.865 0.047", "N 1.821 -0.660 1.722", "Si 2.514 -0.180 3.231", "N 0.434 -1.380 -0.440", "Si -0.188 -2.997 0.071", "O -1.390 -1.057 -2.739", "F -1.519 1.561 -3.624", "O -1.922 1.979 -1.303", "O -3.105 -0.361 -0.634", "O -1.105 -0.459 1.302", "H 0.913 0.954 -1.224", "H 0.346 3.755 0.698", "H 2.555 2.818 0.893", "H 1.706 3.459 -1.264", "H 2.286 -1.453 1.284", "H 1.549 -0.239 4.359", "H 3.613 -1.140 3.520", "H 3.099 1.185 3.216", "H 1.380 -1.473 -0.831", "H 0.429 -4.001 -0.827", "H 0.215 -3.251 1.466", "H -1.652 -2.996 -0.096", "H -1.395 -0.214 -3.238", "H -1.414 -1.762 -3.403", "H -1.701 1.784 -2.617", "H -2.495 1.211 -1.030", "H -1.048 1.777 -0.874", "H -0.148 -1.090 -1.249", "H -2.651 -0.774 -1.401", "H -2.465 -0.482 0.103", "H -1.498 -0.021 2.072"], "saddle 3": ["F 0.004 1.576 1.768", "Si 0.346 0.426 0.614", "N 0.829 1.512 -0.638", "Si 1.124 3.220 -0.385", "N 1.474 -0.464 1.539", "Si 1.943 -0.159 3.182", "N 0.961 -1.323 -1.196", "Si -0.041 -2.754 -1.018", "O -2.054 -1.613 2.513", "F -0.064 -0.387 -4.003", "O -1.131 1.389 -2.761", "O -3.151 0.294 -1.348", "O -1.142 -0.239 0.401", "H 1.445 1.105 -1.342", "H 2.110 3.495 0.691", "H 1.657 3.750 -1.663", "H -0.142 3.912 -0.054", "H 1.922 -1.272 1.113", "H 0.793 -0.220 4.119", "H 2.917 -1.216 3.554", "H 2.589 1.167 3.353", "H 1.966 -1.505 -1.128", "H 0.514 -3.916 -1.763", "H -0.112 -3.129 0.413", "H -1.386 -2.454 -1.552", "H -1.510 -2.409 2.620", "H -1.919 -1.113 3.334", "H -0.536 0.363 -3.497", "H -1.963 1.039 -2.343", "H -0.518 1.510 -1.995", "H 0.806 -0.884 -2.109", "H -3.753 0.942 -0.951", "H -2.479 0.100 -0.648", "H -1.497 -0.745 1.181"], "the products' complex": ["F 2.945 -0.355 -2.667", "Si 1.861 0.234 -1.610", "N 2.741 1.280 -0.595", "Si 2.265 2.032 0.898", "N 0.630 1.072 -2.438", "Si 0.496 2.785 -2.708", "N -1.449 -0.588 0.159", "Si -2.317 0.924 -0.323", "O 1.183 -1.044 -0.864", "F -0.493 -0.887 2.601", "O -1.901 -3.052 2.864", "O -2.902 -3.027 0.318", "O 1.769 -1.621 1.610", "H 3.708 1.449 -0.881", "H 0.844 1.689 1.125", "H 2.417 3.507 0.829", "H 3.084 1.546 2.038", "H -0.053 0.504 -2.944", "H 0.484 3.524 -1.423", "H 1.617 3.323 -3.523", "H -0.780 3.019 -3.425", "H -1.115 -0.595 1.173", "H -1.427 2.058 -0.023", "H -3.546 0.957 0.493", "H -2.618 0.813 -1.763", "H -2.048 -1.443 0.073", "H 1.489 -1.324 0.057", "H -2.602 -3.124 1.259", "H -1.322 -2.238 2.815", "H -0.586 -0.766 -0.394", "H -1.298 -3.788 3.047", "H -3.866 -2.943 0.368", "H 1.884 -2.564 1.800", "H 0.907 -1.358 2.052"], "saddle 4": ["F -0.735 -1.636 -1.578", "Si 0.307 -0.648 -0.618", "N 1.173 -2.024 -0.047", "Si 0.917 -3.673 -0.496", "N 0.718 0.309 -1.993", "Si 0.021 0.199 -3.570", "N -1.104 -0.074 0.345", "Si -2.648 -0.932 0.284", "O 1.358 0.188 3.039", "F 0.884 2.976 0.411", "O -1.351 2.387 -0.294", "O 1.457 0.468 0.442", "O 0.724 2.834 3.074", "H 1.972 -1.861 0.562", "H 1.936 -4.479 0.228", "H 1.090 -3.923 -1.951", "H -0.425 -4.182 -0.115", "H 1.434 1.024 -1.886", "H -1.453 0.385 -3.565", "H 0.619 1.290 -4.383", "H 0.304 -1.087 -4.260", "H -0.841 0.103 1.320", "H -3.481 -0.354 1.370", "H -3.311 -0.679 -1.012", "H -2.513 -2.386 0.523", "H 1.124 1.140 3.193", "H 1.491 0.272 1.432", "H -0.399 2.746 0.006", "H -2.020 2.808 0.272", "H -1.316 1.292 -0.038", "H 2.203 0.050 3.494", "H 1.300 1.461 0.382", "H 0.748 2.964 2.093", "H -0.185 3.040 3.337"], "intermediate 4": ["F -0.560 -1.431 -1.399", "Si 0.500 -0.256 -0.656", "N 1.356 -1.539 0.111", "Si 0.978 -3.225 0.064", "N 0.724 0.491 -2.189", "Si 0.088 -0.024 -3.712", "N -0.987 0.344 0.314", "Si -2.633 -0.288 -0.086", "O 1.898 0.622 2.759", "F 1.372 3.291 -0.341", "O -1.233 3.180 -0.024", "O 1.530 0.995 0.148", "O -0.578 -0.562 3.042", "H 2.170 -1.290 0.669", "H 1.975 -3.910 0.930", "H 1.072 -3.821 -1.293", "H -0.374 -3.533 0.597", "H 1.348 1.295 -2.231", "H -1.395 0.017 -3.777", "H 0.615 0.920 -4.733", "H 0.516 -1.393 -4.098", "H -0.810 0.129 1.318", "H -3.554 0.482 0.782", "H -2.925 -0.003 -1.501", "H -2.704 -1.717 0.258", "H 1.032 0.216 2.998", "H 1.696 0.892 1.128", "H -0.262 3.351 -0.137", "H -1.482 3.647 0.787", "H -1.030 1.389 0.269", "H 1.943 1.447 3.265", "H 1.463 2.102 -0.093", "H -0.560 -1.532 3.088", "H -1.190 -0.285 3.742"], "saddle 5": ["F 0.277 -1.264 1.574", "Si 0.663 -0.050 0.361", "N 2.101 -0.926 -0.007", "Si 2.680 -2.366 0.753", "N 0.356 1.171 1.539", "Si -0.204 0.952 3.159", "N -0.870 -0.624 -0.559", "Si -1.814 -2.033 0.062", "O -2.815 1.540 -0.280", "F -0.256 -1.267 -3.139", "O 1.011 1.145 -0.925", "O 1.446 0.393 -3.178", "O -0.761 3.161 -1.156", "H 2.712 -0.531 -0.719", "H 3.976 -2.698 0.102", "H 2.935 -2.210 2.209", "H 1.776 -3.532 0.579", "H 0.507 2.137 1.256", "H -1.526 0.279 3.238", "H 0.738 0.193 4.021", "H -0.354 2.311 3.745", "H -1.524 0.184 -0.605", "H -2.400 -1.701 1.372", "H -2.899 -2.229 -0.928", "H -0.947 -3.223 0.087", "H -3.061 1.607 0.656", "H -3.655 1.538 -0.765", "H -0.627 -0.829 -1.564", "H 0.393 1.920 -0.994", "H 1.286 0.783 -2.078", "H 0.700 -0.404 -3.234", "H 2.324 -0.017 -3.235", "H -0.606 3.892 -0.538", "H -1.561 2.698 -0.813"], "intermediate 5": ["F 0.733 2.044 0.959", "Si 0.294 1.219 -0.472", "N 1.573 1.936 -1.377", "Si 1.925 1.743 -3.059", "N 0.753 -0.373 0.395", "Si 2.473 -0.912 0.206", "N -1.362 1.727 -0.338", "Si -2.559 1.598 -1.593", "O -1.365 -2.385 0.291", "F -0.130 0.241 -1.842", "O -2.436 -0.249 1.638", "O -0.125 -0.647 3.150", "O 0.024 -3.303 2.489", "H -2.129 0.441 1.010", "H 2.334 0.361 -3.418", "H 3.062 2.649 -3.368", "H 0.791 2.117 -3.942", "H 0.552 -0.283 1.411", "H 3.329 0.153 0.759", "H 2.603 -2.163 0.984", "H 2.712 -1.147 -1.228", "H 0.929 -3.507 2.207", "H -2.106 2.117 -2.908", "H -3.724 2.413 -1.157", "H -3.017 0.200 -1.778", "H 0.179 -0.389 4.033", "H -1.916 -1.678 0.713", "H -0.012 -1.628 3.086", "H 0.122 -1.132 0.077", "H -1.943 -2.848 -0.333", "H -1.713 -0.302 2.301", "H 2.138 2.625 -0.882", "H -0.465 -3.114 1.653", "H -1.522 2.478 0.335"], "intermediate 6": ["F -0.379 0.595 -1.114", "Si -0.081 1.087 0.551", "N -1.328 2.263 0.389", "Si -2.185 2.729 -1.041", "N 1.608 1.229 0.178", "Si 2.301 1.409 -1.408", "N -0.665 -0.610 1.058", "Si -2.451 -0.799 1.290", "O -0.260 -1.460 -2.903", "F 0.168 1.442 2.198", "O 1.095 -1.579 3.173", "O 2.580 -1.555 0.829", "O 0.469 -2.715 -0.592", "H -0.341 -1.329 0.376", "H -3.038 1.646 -1.592", "H -1.293 3.198 -2.132", "H -3.073 3.859 -0.657", "H 2.167 1.628 0.933", "H 1.626 2.442 -2.233", "H 3.714 1.823 -1.211", "H 2.292 0.134 -2.164", "H 0.244 -2.412 -1.506", "H -2.861 0.136 2.354", "H -2.668 -2.203 1.698", "H -3.103 -0.510 0.001", "H 0.473 -1.301 -3.519", "H -0.317 -0.644 -2.366", "H 1.942 -2.061 0.280", "H 0.888 -2.491 3.423", "H 2.351 -0.622 0.633", "H 1.725 -1.658 2.416", "H -1.523 2.817 1.221", "H 0.107 -3.610 -0.506", "H -0.181 -0.879 1.942"], "saddle 6": ["F -2.654 0.597 -1.884", "Si -1.192 0.001 -1.409", "N -0.362 1.454 -1.067", "Si -0.966 3.072 -1.139", "N -0.632 -0.850 -2.782", "Si 0.962 -1.057 -3.413", "N -1.704 -0.964 -0.064", "Si -0.964 -2.381 0.633", "O 2.555 -1.608 3.199", "F 1.004 -0.882 -0.497", "O -1.701 0.960 2.132", "O 0.766 2.094 2.151", "O 2.251 0.145 1.204", "H 3.350 -2.160 3.121", "H -2.087 3.315 -0.192", "H -1.463 3.417 -2.496", "H 0.151 3.983 -0.790", "H -1.351 -1.413 -3.241", "H 1.671 -2.269 -2.924", "H 1.792 0.134 -3.122", "H 0.848 -1.207 -4.890", "H 0.980 2.314 3.070", "H -0.014 -2.068 1.725", "H -2.091 -3.134 1.250", "H -0.318 -3.279 -0.352", "H 1.814 -2.234 3.136", "H -0.153 1.717 2.176", "H 1.620 -0.375 0.354", "H -1.683 0.325 1.376", "H -2.369 1.616 1.883", "H 1.705 0.900 1.592", "H 0.571 1.358 -0.674", "H 2.390 -0.514 1.942", "H -2.725 -1.006 -0.008"]}, "notes_on_the_results": {"doubts": ["A side branch leads to intermediate 5 and intermediate 6, with another of the molecules bound to the centre. By our calculation of a like case, in which that molecule is the etchant, breaking the named bond from there, or one like it, is easier than returning to the path. That rival reaction may well be the main one, and the barrier leaves its branch out."]}, "run_times": ["search by a learned potential (OrbMol-v2) plus a model of solvation (34 atoms): 1,351 s on 32 vCPUs (AMD EPYC).", "convergence of saddles, with the descents to their ends, by B3LYP-D4 in C-PCM water, in PySCF, 15 runs (34 atoms): 394 to 1,894 s each on 16 vCPUs (AMD EPYC, Intel Xeon).", "relaxation of the lowest candidates by B3LYP-D4 in C-PCM water, in PySCF, 10 runs (34 atoms): 68 to 1,034 s each on 16 vCPUs (AMD EPYC, Intel Xeon).", "vibrations by B3LYP-D4 in C-PCM water, in PySCF, 15 runs (34 atoms): 866 to 1,660 s each on 32 vCPUs (AMD EPYC, Intel Xeon).", "def2-TZVPD single points in PySCF, in four functionals in SMD water, and in ωB97M-V also in C-PCM and a vacuum, 19 runs (34 atoms): 762 to 1,113 s each on 8 vCPUs (AMD EPYC, Intel Xeon).", "search by a learned potential (OrbMol-v2) plus a model of solvation, 4 runs (14 to 20 atoms): 142 to 386 s each on 16 vCPUs (AMD EPYC, Intel Xeon).", "relaxation of the lowest candidates by B3LYP-D4 in C-PCM water, in PySCF (20 atoms): 279 s on 8 vCPUs (AMD EPYC).", "vibrations by B3LYP-D4 in C-PCM water, in PySCF, 2 runs (16 to 20 atoms): 175 to 279 s each on 16 vCPUs (AMD EPYC).", "relaxation of the lowest candidates by B3LYP-D4 in C-PCM water, in PySCF, 5 runs (3 to 16 atoms): 17 to 262 s each on 4 vCPUs (AMD EPYC, Intel Xeon).", "vibrations by B3LYP-D4 in C-PCM water, in PySCF, 4 runs (3 to 14 atoms): 7 to 233 s each on 4 vCPUs (AMD EPYC).", "def2-TZVPD single points in PySCF, in four functionals in SMD water, and in ωB97M-V also in C-PCM and a vacuum, 6 runs (3 to 20 atoms): 18 to 386 s each on 4 vCPUs (AMD EPYC).", "search by a learned potential (OrbMol-v2) plus a model of solvation, 2 runs (3 to 7 atoms): 10 to 22 s each on 4 vCPUs (AMD EPYC)."]}